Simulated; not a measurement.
{"property": "hyperfine couplings of a paramagnetic defect, as ESR and ENDOR would see them", "host": "wurtzite GaN", "formula": "GaN", "defect": "Cd on a site of Ga next to P on a site of N", "symbol": "Cd_Ga–P_N", "charge": 0, "spin_S": "1/2", "method": "Every coupling is calculated by DFT, and not measured, in the plane-wave PAW program VASP 6.6.1 (a patched build), with the tensors as in Szász, Hornos, Marsman and Gali (Phys. Rev. B 88, 075202). Each is under its method's name: the screened hybrid HSE06; DD-PBE0, an unscreened hybrid with a share of 1/ε∞ = 0.184 of exact exchange (with ε∞ from r²SCAN in our DFT code); the meta-GGA r²SCAN; or the GGA PBEsol. With less exact exchange a trapped carrier tends to spread further. The cell has 156 sites, on r²SCAN's lattice from our DFT code, with the Γ point alone, a cutoff of 405 eV and the PAW files Cd_GW, Ga_d_GW, N and P_GW. The starting structure and the spin came from an earlier search over sites, shapes and spins, in r²SCAN and HSE06 in our DFT code. HSE06 relaxed it at that spin, aiming at forces under 0.05 eV/Å. Each method was then made self-consistent at that one structure and spin, from HSE06's orbitals. To show the one k-point's error, which is probably smaller in the hybrids, PBEsol was also run on a 2×2×2 Monkhorst–Pack mesh. The contact term includes VASP's perturbative term for the core's polarisation at N, which VASP finds with a GGA's potential in every method. It leaves out the frozen core's polarisation at Cd, Ga and P. The calculation is scalar-relativistic, with no spin–orbit coupling, and so has no g shift and no orbital term. It has no vibrations either. Nuclear spins, moments and abundances are from EasySpin's table, after Stone (IAEA INDC(NDS)-0658 and 0650).", "lab_check": "For nuclei other than transition-metal guests' own, the method passed its check against 73 measured couplings of 45 centres: HSE06's median error in a coupling's size was 7%, with 65 within 30%. DD-PBE0's was 7%, r²SCAN's 10% and PBEsol's 19%. HSE06's median error in 16 measured quadrupole couplings' sizes was 8%, and 58 of 71 centres had the point group of their source's model. Signs weren't checked, and many of the measured values were read from abstracts or from others' tables. Another 8 measured centres have no finished calculation.", "known_error": "In tests in HSE06 on a few centres, the largest coupling of the atom with the most spin changed by up to 7% in a cell twice as large (5 centres, in SiC, AlN, Si₃N₄ and HfO₂), by up to 3% with a higher cutoff and finer grids (9 centres), and by under 1% when relaxed further (10). In the first two of those tests, weaker couplings changed by up to 11% and 6%. All of those were at the Γ point. For five more centres in smaller cells of InGaZnO₄, In₂O₃ and ZnO, three of them at a mean-value point, the higher cutoff and finer grids changed none by over 4%. In narrower gaps the spin reaches further, and the errors are larger: for Se⁺ in Si, in PBEsol, 512 sites on a mesh changed the nearest Si's coupling by about 20%, and a weaker one by over a factor of two. Each PAW file was tested on a few small radicals or free ions, against all-electron X2C in PySCF in the same functional, with the coupling's operator by our own code. Each isotope below has VASP's error in a for the worst test with s-like spin, and for the worst with pure p or d spin, whose a comes from polarisation alone, where there was such a test. Those errors are percentages of the all-electron HSE06 value, and a positive one lies on the side away from zero. With p or d spin, much of r²SCAN's and PBEsol's difference from HSE06 in a is this error in the core's treatment, so b and the atoms' spins compare the functionals more fairly. The field gradients weren't tested in that way. Quadrupole couplings of B, Zn, Ga, Ge and In may be somewhat off. Searching 61 defects again, with three times the random moves, found a lower state at 7 of their 183 stable charges (4%).", "definitions": "Couplings are for H = S·A·I, with the state's whole spin S, and include the sign of the isotope's magnetic moment. The isotropic part a is the contact term. The axial part b is half of the dipolar principal value of largest size, so an axial tensor has a + 2b along its axis and a − b across it. At g = 2, 28.0 MHz splits a line by 1 mT. Vzz is the electric field gradient's principal value of largest size, and η is |Vxx − Vyy|/|Vzz|. In the methods other than HSE06, b and Vzz are from the principal values whose axes lie nearest to HSE06's. An atom's spin is the net spin, in electrons, of all the space that is nearer to it than to any other atom, so a vacancy's is shared among its neighbours. The parts by angular momentum are those within its PAW sphere, which misses much of a diffuse orbital and can take in some of a neighbour's. Places are in Å from the defect's middle. They and the axes are in the Cartesian frame of the primitive cell below. A small v is a vacancy.", "structure_in_HSE06": {"in_words": "One Cd lies 0.38 Å from a 4-fold site of Ga, with 3 N at 2.12 to 2.13 Å and 1 P at 2.42 Å. One P lies on a 4-fold site of N, with 3 Ga at 2.22 to 2.23 Å and 1 Cd at 2.42 Å. Those two atoms are 2.42 Å apart.", "atoms_as_element_x_y_z_spin": ["Cd -0.99 0.56 0.41 0.09", "P 0.99 -0.56 -0.41 0.50", "N -2.49 -0.66 -0.46 0.07", "N -0.66 2.48 -0.46 0.07", "N -0.67 0.38 2.50 0.07", "Ga 2.72 0.55 0.40 0.01", "Ga 0.88 -2.63 0.40 0.01", "Ga 0.89 -0.51 -2.63 0.01"]}, "spin_on_all_atoms_by_element": {"HSE06": {"Cd": 0.09, "Ga": 0.02, "N": 0.39, "P": 0.5}, "DD-PBE0": {"Cd": 0.09, "Ga": 0.03, "N": 0.4, "P": 0.48}, "r²SCAN": {"Cd": 0.09, "Ga": 0.02, "N": 0.44, "P": 0.45}, "PBEsol": {"Cd": 0.09, "Ga": 0.05, "N": 0.46, "P": 0.4}, "PBEsol on the mesh": {"Cd": 0.09, "Ga": 0.05, "N": 0.45, "P": 0.41}}, "isotopes": {"³¹P": {"I": "1/2", "γ/2π_MHz/T": 17.251, "natural_abundance_percent": 100.0, "tests_on_radicals": {"with s-like spin": {"all_electron_a_in_HSE06_MHz": 1159, "VASP's_error_percent": {"HSE06": 2, "r²SCAN": -4, "PBEsol": 3}}, "with pure p spin": {"all_electron_a_in_HSE06_MHz": 131, "VASP's_error_percent": {"HSE06": 14, "r²SCAN": -21, "PBEsol": 31}}, "VASP's_error_in_b_in_HSE06_percent": -1}}, "¹¹¹Cd": {"I": "1/2", "γ/2π_MHz/T": -9.069, "natural_abundance_percent": 12.8, "tests_on_radicals": {"with s-like spin": {"all_electron_a_in_HSE06_MHz": -3658, "VASP's_error_percent": {"HSE06": -2, "r²SCAN": -4, "PBEsol": 2}}, "VASP's_error_in_b_in_HSE06_percent": 3}}, "⁶⁹Ga": {"I": "3/2", "γ/2π_MHz/T": 10.248, "Q_barn": 0.171, "natural_abundance_percent": 60.108, "tests_on_radicals": {"with s-like spin": {"all_electron_a_in_HSE06_MHz": 1783, "VASP's_error_percent": {"HSE06": -1, "r²SCAN": -3, "PBEsol": 0}}, "with pure p spin": {"all_electron_a_in_HSE06_MHz": -310, "VASP's_error_percent": {"HSE06": 22, "r²SCAN": 31, "PBEsol": 5}}, "VASP's_error_in_b_in_HSE06_percent": -2}}, "¹⁴N": {"I": "1", "γ/2π_MHz/T": 3.078, "Q_barn": 0.02044, "natural_abundance_percent": 99.632, "tests_on_radicals": {"with s-like spin": {"all_electron_a_in_HSE06_MHz": 127, "VASP's_error_percent": {"HSE06": 2, "r²SCAN": 13, "PBEsol": 5}}, "with pure p spin": {"all_electron_a_in_HSE06_MHz": 26.2, "VASP's_error_percent": {"HSE06": 6, "r²SCAN": 67, "PBEsol": 22}}, "VASP's_error_in_b_in_HSE06_percent": 3}}}, "about_the_shells": "No symmetry was imposed on the runs. The approximate point group has those of the crystal's operations that keep the nearby atoms within 0.07 Å (0.2 Å in a flexible network, if its bonds match), and the main spins and their couplings within 15%, in HSE06 or on a mesh if one was run. Spins and tensors are averaged over it, since the supercell and its k-point often have less symmetry than the defect. Where they split like nuclei by more than that, the group found is too low. A shell is the nuclei of one element that lie about as far from the defect's middle and whose principal values match within about 5% of the largest, by symmetry or by chance. Its values are their mean, and its place, neighbours and axis are those of one of them. Only the defect's own atoms, those with the most spin and the most strongly coupled are given, and none that lies nearly as close to the defect's image in the next cell. The values are for one frozen structure, whose spin can be gathered on fewer atoms than ESR finds. A real centre that hops or tunnels between like distortions shows their average, and one on another of the host's sites may differ.", "approximate_point_group": "Cs", "shells": [{"nucleus": "³¹P", "count": 1, "role": "the defect's own and the one with the most spin in HSE06", "place_Å": "0.99 -0.57 -0.41", "neighbours": "3 Ga at 2.22 to 2.23 Å and 1 Cd at 2.42 Å", "spin_on_each_atom": {"HSE06": 0.496, "DD-PBE0": 0.477, "r²SCAN": 0.453, "PBEsol": 0.398, "PBEsol on the mesh": 0.406}, "spin_in_its_sphere_in_HSE06": {"s": 0.011, "p": 0.3}, "isotropic_a_MHz": {"HSE06": 115, "DD-PBE0": 102, "r²SCAN": 165, "PBEsol": 112, "PBEsol on the mesh": 113}, "axial_b_MHz": {"HSE06": 198, "DD-PBE0": 191, "r²SCAN": 179, "PBEsol": 159, "PBEsol on the mesh": 162}, "principal_values_in_HSE06_MHz": [510, -82.9, -82.7], "axis_of_b_in_HSE06": "0.83 -0.48 -0.30"}, {"nucleus": "¹¹¹Cd", "count": 1, "role": "the defect's own", "place_Å": "-0.99 0.57 0.41", "from_the_nearest_atom_with_the_most_spin_Å": 2.42, "neighbours": "3 N at 2.12 to 2.13 Å and 1 P at 2.42 Å", "spin_on_each_atom": {"HSE06": 0.094, "DD-PBE0": 0.094, "r²SCAN": 0.09, "PBEsol": 0.092, "PBEsol on the mesh": 0.094}, "spin_in_its_sphere_in_HSE06": {"s": -0.01, "p": 0.049, "d": 0.046, "f": 0.005}, "isotropic_a_MHz": {"HSE06": 300, "DD-PBE0": 276, "r²SCAN": 261, "PBEsol": 138, "PBEsol on the mesh": 141}, "axial_b_MHz": {"HSE06": -77.1, "DD-PBE0": -75.6, "r²SCAN": -71.2, "PBEsol": -68.3, "PBEsol on the mesh": -69.8}, "principal_values_in_HSE06_MHz": [378, 377, 146], "axis_of_b_in_HSE06": "0.82 -0.47 -0.33"}, {"nucleus": "⁶⁹Ga", "count": 2, "place_Å": "2.72 0.55 0.40", "from_the_nearest_atom_with_the_most_spin_Å": 2.22, "neighbours": "3 N at 1.92 to 1.94 Å and 1 P at 2.22 Å", "spin_on_each_atom": {"HSE06": 0.006, "DD-PBE0": 0.007, "r²SCAN": 0.004, "PBEsol": 0.008, "PBEsol on the mesh": 0.008}, "spin_in_its_sphere_in_HSE06": {"s": -0.003, "p": -0.003, "d": 0.006}, "isotropic_a_MHz": {"HSE06": -52.9, "DD-PBE0": -50.1, "r²SCAN": -53.2, "PBEsol": -36.5, "PBEsol on the mesh": -36.1}, "axial_b_MHz": {"HSE06": 1.66, "DD-PBE0": 1.61, "r²SCAN": 1.04, "PBEsol": 1.68, "PBEsol on the mesh": 1.6}, "principal_values_in_HSE06_MHz": [-55.3, -53.7, -49.5], "axis_of_b_in_HSE06": "0.72 0.56 0.41", "quadrupole_coupling_eQVzz/h_MHz": {"HSE06": 11.4, "DD-PBE0": 11.0, "r²SCAN": 9.84, "PBEsol": 9.57, "PBEsol on the mesh": 9.62}, "η_in_HSE06": 0.52}, {"nucleus": "⁶⁹Ga", "count": 1, "place_Å": "0.89 -0.51 -2.63", "from_the_nearest_atom_with_the_most_spin_Å": 2.23, "neighbours": "3 N at 1.92 to 1.93 Å and 1 P at 2.23 Å", "spin_on_each_atom": {"HSE06": 0.005, "DD-PBE0": 0.006, "r²SCAN": 0.004, "PBEsol": 0.007, "PBEsol on the mesh": 0.007}, "spin_in_its_sphere_in_HSE06": {"s": -0.003, "p": -0.004, "d": 0.006}, "isotropic_a_MHz": {"HSE06": -49.9, "DD-PBE0": -47.3, "r²SCAN": -49.9, "PBEsol": -35.0, "PBEsol on the mesh": -35.3}, "axial_b_MHz": {"HSE06": 1.97, "DD-PBE0": 1.86, "r²SCAN": 1.56, "PBEsol": 1.55, "PBEsol on the mesh": 1.59}, "principal_values_in_HSE06_MHz": [-52.4, -51.4, -46.0], "axis_of_b_in_HSE06": "0.55 -0.32 0.77", "quadrupole_coupling_eQVzz/h_MHz": {"HSE06": 14.0, "DD-PBE0": 13.5, "r²SCAN": 12.1, "PBEsol": 11.2, "PBEsol on the mesh": 11.7}, "η_in_HSE06": 0.48}, {"nucleus": "⁶⁹Ga", "count": 2, "caution": "Some of these results are doubtful; see the notes after them.", "place_Å": "-2.28 3.21 0.26", "from_the_nearest_atom_with_the_most_spin_Å": 5.04, "neighbours": "4 N at 1.92 to 1.96 Å", "spin_on_each_atom": {"HSE06": 0.004, "DD-PBE0": 0.004, "r²SCAN": 0.004, "PBEsol": 0.006, "PBEsol on the mesh": 0.006}, "spin_in_its_sphere_in_HSE06": {"p": 0.001, "d": 0.004}, "isotropic_a_MHz": {"HSE06": -11.3, "DD-PBE0": -10.5, "r²SCAN": -13.8, "PBEsol": -5.75, "PBEsol on the mesh": -0.05}, "axial_b_MHz": {"HSE06": 1.72, "DD-PBE0": 1.86, "r²SCAN": 2.02, "PBEsol": 2.35, "PBEsol on the mesh": 2.1}, "principal_values_in_HSE06_MHz": [-14.0, -12.1, -7.91], "axis_of_b_in_HSE06": "0.86 -0.28 -0.42", "quadrupole_coupling_eQVzz/h_MHz": {"HSE06": 8.98, "DD-PBE0": 8.88, "r²SCAN": 8.73, "PBEsol": 8.47, "PBEsol on the mesh": 8.61}, "η_in_HSE06": 0.43, "notes_on_the_results": {"caution": ["Between the one k-point and the mesh, PBEsol differs by over a third in this shell's largest hyperfine coupling, so every method is rough there."]}}, {"nucleus": "⁶⁹Ga", "count": 2, "place_Å": "5.75 0.40 0.29", "from_the_nearest_atom_with_the_most_spin_Å": 4.91, "neighbours": "4 N at 1.93 to 1.95 Å", "spin_on_each_atom": {"HSE06": 0.003, "DD-PBE0": 0.003, "r²SCAN": 0.004, "PBEsol": 0.004, "PBEsol on the mesh": 0.004}, "spin_in_its_sphere_in_HSE06": {"s": 0.001, "p": 0.003, "d": 0.001}, "isotropic_a_MHz": {"PBEsol": 11.8, "PBEsol on the mesh": 8.98}, "axial_b_MHz": {"HSE06": 2.17, "DD-PBE0": 2.23, "r²SCAN": 2.33, "PBEsol": 2.33, "PBEsol on the mesh": 2.67}, "principal_values_in_HSE06_MHz": [13.0, 6.58, 6.34], "axis_of_b_in_HSE06": "0.78 0.53 0.32", "quadrupole_coupling_eQVzz/h_MHz": {"HSE06": -5.73, "DD-PBE0": -5.64, "r²SCAN": -5.44, "PBEsol": -5.22, "PBEsol on the mesh": -5.38}, "η_in_HSE06": 0.21}, {"nucleus": "¹⁴N", "count": 3, "place_Å": "-0.66 2.48 -0.46", "from_the_nearest_atom_with_the_most_spin_Å": 3.46, "neighbours": "3 Ga at 1.90 to 1.92 Å and 1 Cd at 2.13 Å", "spin_on_each_atom": {"HSE06": 0.069, "DD-PBE0": 0.07, "r²SCAN": 0.073, "PBEsol": 0.071, "PBEsol on the mesh": 0.07}, "spin_in_its_sphere_in_HSE06": {"s": 0.003, "p": 0.05}, "isotropic_a_MHz": {"HSE06": 4.64, "DD-PBE0": 4.12, "r²SCAN": 5.93, "PBEsol": 3.04, "PBEsol on the mesh": 3.12}, "core's_part_of_a_in_HSE06_MHz": -3.77, "axial_b_MHz": {"HSE06": 3.81, "DD-PBE0": 3.83, "r²SCAN": 3.97, "PBEsol": 3.69, "PBEsol on the mesh": 3.61}, "principal_values_in_HSE06_MHz": [12.3, 0.86, 0.8], "axis_of_b_in_HSE06": "-0.44 0.90 -0.09", "quadrupole_coupling_eQVzz/h_MHz": {"HSE06": -0.57, "DD-PBE0": -0.58, "r²SCAN": -0.63, "PBEsol": -0.57, "PBEsol on the mesh": -0.55}, "η_in_HSE06": 0.47}, {"nucleus": "¹⁴N", "count": 2, "place_Å": "4.16 -0.51 -0.35", "from_the_nearest_atom_with_the_most_spin_Å": 3.17, "neighbours": "4 Ga at 1.94 to 1.96 Å", "spin_on_each_atom": {"HSE06": 0.048, "DD-PBE0": 0.049, "r²SCAN": 0.051, "PBEsol": 0.051, "PBEsol on the mesh": 0.05}, "spin_in_its_sphere_in_HSE06": {"s": 0.003, "p": 0.034}, "isotropic_a_MHz": {"HSE06": 6.3, "DD-PBE0": 5.93, "r²SCAN": 7.24, "PBEsol": 5.04, "PBEsol on the mesh": 5.58}, "core's_part_of_a_in_HSE06_MHz": -2.47, "axial_b_MHz": {"HSE06": 2.51, "DD-PBE0": 2.54, "r²SCAN": 2.69, "PBEsol": 2.55, "PBEsol on the mesh": 2.48}, "principal_values_in_HSE06_MHz": [11.3, 3.8, 3.79], "axis_of_b_in_HSE06": "0.99 -0.13 -0.08", "quadrupole_coupling_eQVzz/h_MHz": {"HSE06": 0.4, "DD-PBE0": 0.4, "r²SCAN": 0.41, "PBEsol": 0.39, "PBEsol on the mesh": 0.37}, "η_in_HSE06": 0.67}], "agreement_between_methods": {"about": "Each is against HSE06. The overlap is 1 − Σ|s − s′|/Σ(|s| + |s′|) over all atoms, and is 1 where their spins are the same. The counts and the mean are over the shells above that have a principal value of 5 MHz or more in HSE06, and the mean is of the changes' sizes, in the principal value whose axis lies nearest to that of HSE06's largest.", "DD-PBE0": {"overlap_of_the_atoms'_spins": 0.98, "shells_with_the_same_sign_of_a": "8 of 8", "same_strongest_shell": true, "mean_change_in_the_largest_principal_value_percent": 5}, "r²SCAN": {"overlap_of_the_atoms'_spins": 0.95, "shells_with_the_same_sign_of_a": "8 of 8", "same_strongest_shell": true, "mean_change_in_the_largest_principal_value_percent": 8}, "PBEsol": {"overlap_of_the_atoms'_spins": 0.9, "shells_with_the_same_sign_of_a": "8 of 8", "same_strongest_shell": true, "mean_change_in_the_largest_principal_value_percent": 25}}, "host_crystal": {"space_group": "P6_3mc", "primitive_cell_Å": ["3.1839 0.0000 0.0000", "-1.5920 2.7574 0.0000", "0.0000 0.0000 5.1846"], "supercell_matrix": [[3, -1, 1], [-2, -3, 2], [1, -2, -2]], "nearest_image_Å": 12.6}, "run_times": ["a rough start in PBEsol or PBEsol+U, an HSE06 relaxation, and the couplings in HSE06 and then in the three other methods, and in PBEsol on a mesh, in VASP (156 atoms): 7,805 s on 32 vCPUs (AMD EPYC)."]}